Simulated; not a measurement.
{"material": "amorphous Tb₂Zr₂O₇ on GaN", "family": "amorphous insulators on GaN and silicon carbide", "design": {"channel": "GaN", "host": "Zr", "guest": "Tb", "share": 0.5, "nitrogen": 0}, "what": "one cell of amorphous Tb₂Zr₂O₇", "formula": "Tb18Zr18O63", "method": "Quenched from the melt with the learned potential PET-MAD, which also gave the vibrations, and relaxed with its cell in r²SCAN (our DFT code). The gap with vibrations is from one snapshot, so its difference from the gap at rest is noisy. A gap is at Γ. It passes over one filled level for every 20 anions, and up to as many empty ones that are spread over fewer than ten atoms. The optical permittivity is from r²SCAN in VASP.", "check_against_measurements": {"summary": "Barriers for holes were compared with 18 photoemission values from three groups, mostly of simple oxides on GaN. A change of insulator within one group's values was 0.63 eV off, against 1.03 eV for predicting no change, but among the metal oxides alone it was hardly better than predicting no change. Barriers for electrons failed the same check (1.6 eV off, no better than no change), and oxynitrides, the interface's own dipole and the other properties are unchecked.", "properties": {"barrier for holes": {"bar": "missed, with an error in a change of 0.63 eV, where 0.5 was allowed and predicting no change gives 1.03", "least_change_taken_as_resolved": "0.65 eV"}}, "failed": {"barrier for electrons": "an error in a change of 1.63 eV, against a bar of 0.50 and 1.60 for predicting no change"}}, "known_limit": "Against 12 measured cases on GaN and SiC, ten of this method's conduction edges were within about 0.8 eV, as often high as low. MgO's was about 3 eV too low, and that of an oxide of Al and Ti 1.5 eV too high. So a change in the barrier for electrons between insulators was no better than predicting none. Where our DFT code holds a lanthanide's 4f shell in the core, it uses pslibrary's PAW files with an added f projector. That projector was set by agreement with VASP, so a repeat in VASP isn't wholly independent.", "caveats": ["The learned potential treated Tb as Y. DFT has Tb with its 4f shell in the core, so the edges leave out any 4f levels.", "By our own rule, a cell is partly crystallised if its cations' strongest Bragg peak is over half a perfect crystal's. Glassy ones have 0.15 to 0.4 of it, and some lie between.", "The hybrid's gaps of these glasses can miss those of real films by about 2 eV either way. Silica's is 9.9 eV against a measured 8.9 (Afanas'ev and Stesmans, 2000), and MgO's barriers on GaN are 2.3 eV for holes and 0.1 for electrons, against a measured 1.2 and 2.8 (Supardan and colleagues, 2019)."], "quench_ps": 13.8, "partly_crystallised": true, "density_g_cm3": 6.418, "optical_permittivity_zz": 4.042, "gap_ev": {"r2scan": 4.119, "hse06": 5.143, "dielectric_dependent_pbe0": 5.875, "dielectric_dependent_pbe0_with_vibrations": 5.681}, "cations": {"Tb": {"anions_around": 6.611, "median_bond_angstrom": 2.316}, "Zr": {"anions_around": 6.556, "median_bond_angstrom": 2.151}}, "largest_force_left_ev_angstrom": 0.373, "structure_from_learned_potential": {"lattice_angstrom": [[11.368, 0.0, 0.0], [0.0, 11.368, 0.0], [0.0, 0.0, 11.368]], "sites_fractional": [["Zr", 0.2264, 0.5378, 0.7991], ["Zr", 0.8176, 0.7243, 0.805], ["O", 0.2119, 0.3623, 0.2367], ["Tb", 0.264, 0.5603, 0.2727], ["Tb", 0.0962, 0.3702, 0.0814], ["O", 0.921, 0.5171, 0.59], ["Zr", 0.1633, 0.0248, 0.4913], ["Tb", 0.9082, 0.929, 0.587], ["O", 0.5476, 0.8157, 0.3825], ["O", 0.3098, 0.9205, 0.4879], ["Zr", 0.3701, 0.0087, 0.8622], ["O", 0.0229, 0.9514, 0.424], ["O", 0.6139, 0.4661, 0.8466], ["Tb", 0.0239, 0.7948, 0.3101], ["O", 0.672, 0.4996, 0.1876], ["O", 0.9279, 0.4679, 0.1152], ["O", 0.3707, 0.5595, 0.9145], ["Zr", 0.9328, 0.8867, 0.0547], ["O", 0.6184, 0.3079, 0.9907], ["O", 0.7942, 0.8443, 0.4444], ["Tb", 0.9522, 0.4142, 0.761], ["Zr", 0.2082, 0.2605, 0.6988], ["O", 0.0511, 0.2388, 0.7724], ["O", 0.1795, 0.5856, 0.1074], ["O", 0.3346, 0.3309, 0.5683], ["O", 0.5174, 0.7779, 0.6546], ["O", 0.4184, 0.2163, 0.3928], ["O", 0.1684, 0.6973, 0.8833], ["Tb", 0.4438, 0.3693, 0.9162], ["O", 0.6428, 0.1329, 0.679], ["Zr", 0.6544, 0.7622, 0.5375], ["O", 0.5675, 0.399, 0.5209], ["Tb", 0.3332, 0.7708, 0.6178], ["O", 0.3297, 0.1231, 0.7179], ["Tb", 0.561, 0.6413, 0.2744], ["Zr", 0.4066, 0.4904, 0.5174], ["Zr", 0.5816, 0.1361, 0.0237], ["Zr", 0.0939, 0.8497, 0.7977], ["O", 0.3811, 0.5691, 0.6776], ["Tb", 0.8501, 0.5458, 0.2726], ["O", 0.6118, 0.0587, 0.387], ["O", 0.8305, 0.9805, 0.1526], ["Zr", 0.6182, 0.8355, 0.0114], ["Zr", 0.0836, 0.5615, 0.5352], ["Tb", 0.3074, 0.7296, 0.0186], ["Zr", 0.7062, 0.0032, 0.7773], ["O", 0.9207, 0.7258, 0.155], ["O", 0.9993, 0.6124, 0.3815], ["O", 0.738, 0.8569, 0.6758], ["O", 0.0917, 0.4667, 0.9056], ["O", 0.3896, 0.6613, 0.4523], ["O", 0.0792, 0.9019, 0.1572], ["O", 0.5787, 0.9916, 0.1366], ["O", 0.5089, 0.2896, 0.7612], ["O", 0.2019, 0.744, 0.3384], ["O", 0.392, 0.7027, 0.198], ["Zr", 0.2482, 0.2795, 0.3913], ["Tb", 0.5319, 0.6343, 0.8026], ["O", 0.7673, 0.8859, 0.9181], ["O", 0.5522, 0.2187, 0.1897], ["Zr", 0.4833, 0.0873, 0.2839], ["O", 0.1511, 0.2013, 0.5291], ["O", 0.7777, 0.3531, 0.6699], ["O", 0.3549, 0.9668, 0.2414], ["O", 0.9567, 0.7701, 0.9151], ["O", 0.7284, 0.1309, 0.9085], ["O", 0.781, 0.4047, 0.3898], ["O", 0.0972, 0.965, 0.6469], ["O", 0.4463, 0.4751, 0.3255], ["O", 0.6854, 0.6165, 0.4278], ["O", 0.1989, 0.122, 0.3241], ["O", 0.2792, 0.3619, 0.8244], ["O", 0.2803, 0.879, 0.7719], ["O", 0.5479, 0.9886, 0.8906], ["O", 0.4128, 0.1638, 0.9732], ["O", 0.8431, 0.3282, 0.8981], ["O", 0.166, 0.67, 0.6459], ["Tb", 0.9448, 0.1469, 0.8954], ["Tb", 0.0167, 0.6168, 0.0059], ["O", 0.874, 0.5651, 0.8632], ["O", 0.6607, 0.7661, 0.1664], ["O", 0.8698, 0.0495, 0.7355], ["O", 0.4731, 0.7736, 0.9391], ["Tb", 0.7083, 0.9188, 0.2859], ["O", 0.1311, 0.4393, 0.6668], ["Tb", 0.1901, 0.0494, 0.1327], ["Tb", 0.4858, 0.2061, 0.5954], ["Zr", 0.6828, 0.2853, 0.8014], ["Tb", 0.6013, 0.3597, 0.3149], ["O", 0.2192, 0.4749, 0.4451], ["O", 0.9579, 0.7816, 0.696], ["O", 0.2865, 0.9433, 0.9993], ["O", 0.076, 0.1875, 0.0503], ["Tb", 0.7428, 0.4759, 0.9938], ["O", 0.6823, 0.6798, 0.9266], ["O", 0.0377, 0.973, 0.9202], ["Zr", 0.7466, 0.4788, 0.5496], ["Zr", 0.3613, 0.8214, 0.34], ["O", 0.7048, 0.6283, 0.6625]]}, "structure_after_r2scan": {"lattice_angstrom": [[11.426, 0.471, 0.003], [0.471, 11.401, -0.335], [0.003, -0.335, 10.974]], "sites_fractional": [["Zr", 0.249, 0.5366, 0.8069], ["Zr", 0.8078, 0.7229, 0.805], ["O", 0.1895, 0.3943, 0.2347], ["Tb", 0.2836, 0.569, 0.2706], ["Tb", 0.0869, 0.3658, 0.0713], ["O", 0.9364, 0.5227, 0.5812], ["Zr", 0.167, 0.0101, 0.5845], ["Tb", 0.8849, 0.9356, 0.5819], ["O", 0.5282, 0.8204, 0.4044], ["O", 0.3155, 0.9392, 0.498], ["Zr", 0.3942, 0.9378, 0.8115], ["O", 0.0547, 0.9323, 0.47], ["O", 0.6253, 0.4356, 0.843], ["Tb", 0.0798, 0.8104, 0.2931], ["O", 0.6951, 0.5264, 0.186], ["O", 0.9338, 0.4908, 0.1103], ["O", 0.3849, 0.5577, 0.9299], ["Zr", 0.8914, 0.9002, 0.0629], ["O", 0.6613, 0.3165, 0.0612], ["O", 0.7388, 0.896, 0.4591], ["Tb", 0.9712, 0.4157, 0.7495], ["Zr", 0.2354, 0.268, 0.6989], ["O", 0.0708, 0.2339, 0.7403], ["O", 0.1689, 0.663, 0.1441], ["O", 0.3727, 0.3011, 0.5811], ["O", 0.4813, 0.7888, 0.6912], ["O", 0.4095, 0.2695, 0.3502], ["O", 0.177, 0.7002, 0.8939], ["Tb", 0.4769, 0.3517, 0.9305], ["O", 0.5378, 0.9998, 0.6674], ["Zr", 0.6323, 0.7798, 0.5539], ["O", 0.6114, 0.3939, 0.4917], ["Tb", 0.3318, 0.7334, 0.5785], ["O", 0.3087, 0.0934, 0.716], ["Tb", 0.567, 0.6449, 0.2946], ["Zr", 0.4428, 0.4522, 0.5023], ["Zr", 0.6407, 0.1422, 0.0449], ["Zr", 0.08, 0.8322, 0.7972], ["O", 0.3858, 0.5445, 0.6772], ["Tb", 0.8601, 0.5941, 0.2786], ["O", 0.4611, 0.034, 0.3643], ["O", 0.7285, 0.9827, 0.117], ["Zr", 0.6052, 0.8409, 0.0247], ["Zr", 0.0941, 0.5669, 0.5333], ["Tb", 0.3068, 0.7595, 0.0372], ["Zr", 0.6716, 0.0107, 0.7863], ["O", 0.9224, 0.7526, 0.1641], ["O", 0.031, 0.6384, 0.3805], ["O", 0.7358, 0.8578, 0.6856], ["O", 0.1116, 0.47, 0.9104], ["O", 0.4879, 0.6217, 0.4927], ["O", 0.9977, 0.9677, 0.1867], ["O", 0.475, 0.9483, 0.1567], ["O", 0.5798, 0.2032, 0.8301], ["O", 0.258, 0.7395, 0.3897], ["O", 0.4067, 0.7125, 0.2047], ["Zr", 0.2424, 0.2901, 0.3745], ["Tb", 0.5307, 0.623, 0.804], ["O", 0.7466, 0.8756, 0.9104], ["O", 0.613, 0.1596, 0.2352], ["Zr", 0.4253, 0.1317, 0.2125], ["O", 0.1977, 0.1734, 0.5095], ["O", 0.8024, 0.3594, 0.6512], ["O", 0.2338, 0.8916, 0.202], ["O", 0.9461, 0.7742, 0.9198], ["O", 0.7762, 0.113, 0.923], ["O", 0.8122, 0.4258, 0.3688], ["O", 0.0343, 0.9932, 0.7096], ["O", 0.4712, 0.4758, 0.2995], ["O", 0.7234, 0.6502, 0.4351], ["O", 0.2472, 0.1541, 0.2353], ["O", 0.3097, 0.3527, 0.8368], ["O", 0.2408, 0.877, 0.7116], ["O", 0.5454, 0.9982, 0.9225], ["O", 0.4581, 0.2043, 0.0552], ["O", 0.8635, 0.3222, 0.886], ["O", 0.1684, 0.6654, 0.6598], ["Tb", 0.9658, 0.1302, 0.8589], ["Tb", 0.0261, 0.6302, 0.0131], ["O", 0.8826, 0.5657, 0.8611], ["O", 0.6575, 0.7797, 0.1846], ["O", 0.792, 0.1025, 0.6908], ["O", 0.4629, 0.788, 0.9245], ["Tb", 0.642, 0.9509, 0.2984], ["O", 0.1521, 0.4352, 0.6628], ["Tb", 0.1489, 0.0348, 0.0924], ["Tb", 0.4277, 0.1041, 0.547], ["Zr", 0.729, 0.2759, 0.7824], ["Tb", 0.645, 0.3606, 0.2748], ["O", 0.2517, 0.4785, 0.4481], ["O", 0.951, 0.7789, 0.6884], ["O", 0.2785, 0.9444, 0.9491], ["O", 0.0625, 0.192, 0.0194], ["Tb", 0.7582, 0.4849, 0.9962], ["O", 0.6762, 0.6727, 0.9353], ["O", 0.0245, 0.9616, 0.9456], ["Zr", 0.7604, 0.4886, 0.5347], ["Zr", 0.3692, 0.8725, 0.3191], ["O", 0.6939, 0.634, 0.6717]]}, "run_times": ["r²SCAN and HSE06 on the channel's crystal in our DFT code (4 atoms): 11 s on 16 vCPUs (Intel Xeon).", "melt, quench and vibrations of the glass with PET-MAD, 6 runs (99 atoms): 1,735 to 2,112 s each on 4 vCPUs (AMD EPYC).", "r²SCAN relaxation of the glass in our DFT code, 6 runs (99 atoms): 148 to 785 s each on 16 vCPUs (AMD EPYC).", "levels of the glass in our DFT code, once with HSE06 and twice with dielectric-dependent PBE0, 6 runs (99 atoms): 229 to 512 s each on 16 vCPUs (AMD EPYC, Intel Xeon).", "melt and quench of the insulator on the channel with PET-MAD, 10 runs (276 atoms): 884 to 5,832 s each on 16 vCPUs (AMD EPYC, Intel Xeon).", "r²SCAN relaxation of the stack in our DFT code, 10 runs (366 atoms): 311 to 855 s each on 16 vCPUs (AMD EPYC, Intel Xeon)."]}